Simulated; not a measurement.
{"formula": "KGeNbO5", "space_group": "C2/c", "property": "refractive index and optical absorption", "method": {"name": "r²SCAN by independent particles, moved to HSE06's gap, without excitons, local fields, phonons or spin–orbit coupling", "program": "dft", "known_error": "In our tests on 54 crystals with direct gaps over 1.2 eV, it missed the refractive index measured below the gap by 3% on average, while Abbe numbers were about a quarter too high, and absorption near the edge was often only half the measured."}, "notes": ["The onsets share the error of HSE06's gap. In our tests on 35 oxides of early transition metals to which it gave over 4 eV, HSE06's gap was always wider than the measured one, mostly an edge of absorption, by 1.0 eV on average.", "The remaining notes are on the crystal's structure and ground state.", "In a wide-gap oxide of Ti, V, Nb, Ta, Mo or W, the gap in r²SCAN is typically 0 to 15% below the measured edge of absorption, by our tests."], "structure": {"cell": {"a": 7.046, "b": 9.225, "c": 7.499, "beta": 115.39}, "sites": [["K", "4e", 0, 0.3294, 0.25], ["Ge", "4e", 0, 0.688, 0.25], ["Nb", "4a", 0, 0, 0], ["O", "4e", 0, 0.0542, 0.25], ["O", "8f", 0.0866, 0.2018, 0.608], ["O", "8f", 0.2035, 0.4282, 0.9019]], "relaxed_in": "r²SCAN", "starting_structure": "a calculated one from the Alexandria database"}, "values": {"refractive_index_at_long_wavelengths": 1.96, "electronic_permittivity": 3.84, "refractive_index_at_589_nm": 2.01, "refractive_index_at_589_nm_by_polarisation": {"perpendicular to the bc plane": 1.95, "along b": 1.98, "along c": 2.1}, "birefringence_at_long_wavelengths": 0.129, "birefringence_at_589_nm": 0.15, "abbe_number": 25, "onset_of_direct_absorption_at_1_per_μm_eV": 4.71, "onset_above_band_gap_eV": 0.32, "onset_of_direct_absorption_at_10_per_μm_eV": 5.01, "direct_absorption_at_589_nm_per_μm": 0, "efficiency_of_an_ideal_solar_cell_0.5_μm_thick_by_direct_absorption_percent": 0.0}, "ground_state": {"method": "r²SCAN", "program": "dft", "energy_above_hull_meV_per_atom": 20, "magnetic_order": "none"}, "notes_on_the_results": {"notes": ["Every transition is moved up by 1.04 eV, which makes the least direct gap 4.48 eV, as in HSE06. The band gap in HSE06 is 4.39 eV, and without phonons nothing is absorbed between the two.", "The transition across r²SCAN's least direct gap, at Γ, is forbidden or nearly so: its Kane energy 2|p|²/m is under 0.01 eV. The first transition at that point whose mean Kane energy is 1 eV or more lies 0.68 eV higher.", "Some polarisation reaches 1 per μm at 4.67 eV, and at 4.78 eV all of them do, a spread of 0.12 eV. The first polarisation lies at 11° from c and the last along b, 90° apart.", "Up to 11 eV, the mean ε₂, smoothed by 0.1 eV, has peaks of 7.5 at 5.6 eV and 2.9 at 9.7 eV."]}, "run_times": {"this_property": ["HSE06 single point with band energies (16 atoms, 24 k-points, bands at 4 k-points): 7 s on 16 vCPUs (AMD EPYC).", "r²SCAN single point with independent-particle optics (16 atoms, 84 k-points, 124 bands, k·p interpolation between the k-points): 47 s on 4 vCPUs (Intel Xeon).", "r²SCAN single point with independent-particle optics (16 atoms, 84 k-points, 1 k-point for the optics, 36 empty bands): 20 s on 4 vCPUs (Intel Xeon).", "Together these used 6.3 vCPU-minutes."]}}